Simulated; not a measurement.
{"formula": "Mg6CoO8", "space_group": "Fm-3m", "property": "electronic permittivity and Born charges", "method": {"name": "HSE06 perturbation theory, with the ions held, on the structure from r²SCAN+U (U = 2.3 eV on Co), in its magnetic order and averaged over that order's domains", "program": "dft", "known_error": "In our tests of HSE06 on 15 magnetic insulators, beside four in which it gave no value or didn't finish, the electronic permittivity was typically 6% from the measured one, and no crystal's mean error was much over 10%, except in two compounds of Eu, whose values were 20 and 51% too high."}, "notes": ["The indices and the reflectance, at normal incidence, hold well below the gap and above the vibrations, and the polarisability is by Clausius and Mossotti's relation.", "Tensors have x along a and y in the plane of a and b, and a Born tensor is that of the atom at its site's listed position, with a row for each direction of the field. An element's sites are numbered in the structure's order.", "The structure's stability wasn't tested in HSE06.", "The remaining notes are on the crystal's structure and ground state.", "In our tests on oxides, the gap in r²SCAN with a U missed measured ones by 0.5 eV on average, and was about as often too wide as too narrow.", "r²SCAN+U can choose the wrong magnetic order, or give one to a crystal that really has none."], "structure": {"cell": {"a": 8.338}, "sites": [["Mg", "24d", 0, 0.25, 0.25], ["Co", "4a", 0, 0, 0], ["O", "8c", 0.25, 0.25, 0.25], ["O", "24e", 0.2278, 0, 0]], "relaxed_in": "r²SCAN+U (U = 2.3 eV on Co)", "starting_structure": "a calculated one from the Alexandria database"}, "values": {"electronic_permittivity": 3.5, "refractive_index": 1.87, "principal_refractive_indices": [1.871, 1.871, 1.871], "birefringence": 0.0, "reflectance_below_the_gap": 0.092, "electronic_polarisability_Å3_per_formula_unit": 15.7, "electronic_permittivity_tensor": [[3.5, 0, 0], [0, 3.5, 0], [0, 0, 3.5]], "born_charges_e": [{"site": "Mg", "mean": 1.97, "tensor": [[2.04, 0, 0], [0, 1.94, 0.96], [0, 0.96, 1.94]]}, {"site": "Co", "mean": 2.32}, {"site": "O1", "mean": -1.91}, {"site": "O2", "mean": -1.73, "tensor": [[-2.26, 0, 0], [0, -1.46, 0], [0, 0, -1.46]]}]}, "ground_state": {"method": "r²SCAN+U", "program": "dft", "energy_above_hull_meV_per_atom": 0, "magnetic_order": "antiferromagnetic"}, "run_times": {"this_property": ["HSE06 single point (30 atoms, 18 k-points, spin-polarised): 5.6 min on 16 vCPUs (AMD EPYC).", "HSE06 DFPT permittivity and Born charges with their ground state (30 atoms, 18 k-points, further k-points of its own for the field's response, spin-polarised): 4.3 min on 32 vCPUs (AMD EPYC).", "Together these used 3.8 vCPU-hours."]}}